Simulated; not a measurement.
{"material": "amorphous Al₅₁Si₃₉K₁₀ oxide", "family": "silicate glasses and oxynitrides", "design": {"base": "Al", "second": "K", "second_percent": 10, "third": "Si", "third_percent": 39, "fourth": null, "fourth_percent": 0, "nitrogen": 0}, "nominal_atomic_percent": {"Al": 19.65, "K": 3.85, "O": 61.46, "Si": 15.03}, "method": "One cell of this glass, which learned potentials quenched from the melt and DFT then relaxed. One cell's values scatter about the glass's. Springs kept the hot anions from pairing. So fast a quench leaves more disorder than a real glass has, and the composition may really crystallise or unmix. VASP then calculated the cells in r²SCAN+rVV10 at one k-point, without spin. A cell counts as relaxed if no force is over 0.15 eV/Å. A learned potential proposes how the ions follow a strain or a field, and directions in which it slides are pinned. That can leave one cell's modulus a fifth too high. The moduli are Voigt's averages, an upper bound. Neighbours are counted within 1.32 times the cation's usual distance to its three nearest anions, and their means are over the cations. The mean bond length averages each kind of bond's median. The formation energy is from the elements' crystals and molecules, whose runs had their own cutoff and k-meshes, with no correction. The electrons' responses are plain r²SCAN's. The spectrum is of independent electrons on a finer mesh, with the empty bands raised by HSE06's shift. Tauc's line is fitted where α is 30,000 to 200,000 per cm, and no gap is given where it ends well below the cells' lowest transitions. The index is at 633 nm, from ε∞ in a finite field, with that spectrum's dispersion.", "check_against_measurements": {"summary": "Against measurements on dense films and bulk glasses of oxides and oxynitrides, this method's mean error, and its root-mean-square error in a change, were: density 1% low and 5% (45 cases); Young's modulus 18% low and 21% (29 cases); index 1% high and 3% (34 cases); dielectric constant κ 3% low and 37% (76 cases); Tauc gap 13% low and 23% (31 cases, and 1 with no value). Over amorphous materials of all sorts, they were 1% high and 2% for 50 bond lengths, and 1% high and 13% for 53 coordination numbers. No formation energy or thermal conductivity was compared.", "properties": {"density": {"bar": "met", "least_change_taken_as_resolved": "12%"}, "Young's modulus": {"bar": "missed, with an error in a change of 21% (23% among films), against a bar of 11% and 64% for predicting no change", "least_change_taken_as_resolved": "26%"}, "refractive index": {"bar": "missed, with an error in a change of 4.1% among films, against a bar of 3.5% and 19% for predicting no change", "least_change_taken_as_resolved": "7%"}, "dielectric constant κ": {"bar": "missed, with an error in a change of 37% (45% among films), against a bar of 15% and 90% for predicting no change", "least_change_taken_as_resolved": "45%"}, "Tauc gap": {"bar": "missed, with an error in a change of 23%, against a bar of 9% and 39% for predicting no change", "least_change_taken_as_resolved": "26%"}, "mean bond length": {"bar": "missed, with an error in a change of 2.7% among films, against a bar of 2% and 22% for predicting no change", "least_change_taken_as_resolved": "4%"}, "mean coordination number": {"bar": "missed, with an error in a change of 13% (15% among films), against a bar of 10% and 69% for predicting no change", "least_change_taken_as_resolved": "17%"}}}, "atoms_in_the_cell": {"Al": 20, "K": 4, "O": 64, "Si": 16}, "density_g_per_cm3": 2.462, "youngs_modulus_gpa": 68.793, "mean_coordination": 4.35, "mean_bond_length_angstrom": 1.899, "formation_energy_ev_per_atom": -3.011, "static_dielectric_constant": 5.645, "refractive_index": 1.526, "tauc_gap_ev": 6.161, "bulk_modulus_gpa": 48.59, "shear_modulus_gpa": 27.212, "electronic_dielectric_constant": 2.299, "hse06_gap_between_levels_at_gamma_ev": 5.472, "failures": [], "structure_from_the_learned_potential": {"cubic_cell_side_angstrom": 11.361, "positions_angstrom": {"Al": [[2.168, 8.764, 5.582], [7.066, 1.086, 4.041], [5.593, 10.1, 2.87], [2.77, 9.831, 2.774], [9.254, 8.261, 0.99], [0.612, 9.582, 0.063], [6.272, 3.714, 2.136], [9.145, 0.512, 7.489], [3.69, 6.054, 5.328], [1.005, 3.602, 1.033], [5.112, 8.846, 5.189], [3.2, 4.428, 3.057], [11.212, 4.237, 3.427], [1.77, 6.72, 7.642], [2.161, 1.835, 10.948], [1.92, 7.252, 2.885], [3.884, 4.648, 0.119], [4.336, 2.604, 9.182], [0.996, 0.44, 2.323], [6.994, 6.418, 8.639]], "K": [[3.693, 10.474, 8.626], [10.214, 3.973, 9.495], [10.107, 6.717, 6.36], [8.88, 0.155, 1.272]], "O": [[7.872, 4.869, 5.582], [0.742, 3.157, 7.019], [6.309, 8.703, 3.793], [5.579, 8.057, 1.032], [10.457, 1.053, 6.102], [7.945, 7.612, 7.713], [3.706, 3.663, 4.521], [2.931, 6.056, 3.72], [3.303, 6.241, 11.197], [3.739, 7.813, 5.667], [6.544, 0.823, 5.692], [6.119, 9.164, 6.544], [2.598, 3.471, 0.16], [1.739, 8.715, 3.88], [0.917, 5.323, 8.294], [8.054, 1.897, 7.484], [10.94, 0.456, 3.324], [1.567, 3.96, 2.73], [1.09, 7.84, 6.544], [0.711, 2.058, 9.962], [1.034, 0.607, 7.829], [8.704, 1.529, 4.097], [5.852, 3.204, 6.03], [2.617, 10.409, 5.972], [1.22, 7.994, 10.971], [3.629, 8.823, 10.73], [10.001, 5.276, 4.153], [8.434, 8.651, 5.322], [7.655, 4.239, 3.014], [4.259, 9.936, 4.053], [5.979, 7.251, 9.77], [2.597, 5.385, 6.57], [0.562, 5.035, 11.344], [1.617, 1.383, 5.401], [5.082, 3.981, 10.258], [6.766, 11.3, 2.823], [7.866, 8.129, 11.325], [7.844, 6.67, 3.709], [2.416, 0.149, 3.419], [6.115, 5.395, 7.544], [9.756, 6.591, 0.831], [11.006, 2.849, 4.398], [8.445, 10.306, 7.315], [1.15, 1.726, 1.142], [5.846, 2.414, 3.504], [10.655, 4.146, 1.759], [6.918, 3.254, 0.541], [0.544, 6.417, 2.323], [2.762, 7.422, 8.815], [5.474, 1.76, 8.139], [6.401, 5.727, 0.448], [5.355, 5.642, 5.07], [3.59, 1.356, 10.135], [1.459, 10.281, 1.524], [3.083, 8.162, 1.907], [3.086, 3.454, 8.286], [10.322, 9.505, 0.485], [4.132, 1.195, 5.207], [4.349, 10.22, 1.583], [8.71, 8.853, 2.592], [10.07, 0.661, 8.944], [4.523, 4.311, 1.85], [7.619, 4.956, 9.643], [0.9, 10.824, 10.19]], "Si": [[1.873, 4.201, 7.594], [6.647, 4.43, 10.815], [8.397, 5.202, 4.033], [4.822, 2.578, 4.786], [4.172, 8.769, 0.856], [6.521, 7.307, 11.28], [7.714, 8.96, 6.802], [0.638, 1.59, 6.624], [7.915, 8.256, 3.823], [2.772, 0.334, 5.014], [6.55, 1.806, 6.967], [6.338, 4.897, 6.078], [10.256, 1.459, 4.383], [11.018, 5.717, 1.126], [2.64, 7.493, 10.405], [0.276, 0.642, 9.301]]}}, "structure_relaxed_by_dft": {"cubic_cell_side_angstrom": 11.353, "positions_angstrom": {"Al": [[2.148, 8.758, 5.58], [7.057, 1.07, 4.03], [5.584, 10.072, 2.85], [2.771, 9.825, 2.772], [9.246, 8.261, 0.989], [0.616, 9.572, 0.061], [6.271, 3.704, 2.145], [9.142, 0.515, 7.481], [3.69, 6.043, 5.319], [1.0, 3.595, 1.036], [5.095, 8.83, 5.18], [3.194, 4.421, 3.058], [11.207, 4.22, 3.432], [1.774, 6.714, 7.627], [2.172, 1.836, 10.949], [1.92, 7.25, 2.884], [3.887, 4.645, 0.128], [4.342, 2.605, 9.18], [0.995, 0.43, 2.317], [6.968, 6.417, 8.633]], "K": [[3.676, 10.463, 8.611], [10.202, 3.973, 9.472], [10.083, 6.702, 6.4], [8.869, 0.167, 1.247]], "O": [[7.878, 4.876, 5.592], [0.732, 3.159, 7.023], [6.303, 8.693, 3.797], [5.583, 8.075, 1.037], [10.45, 1.041, 6.099], [7.92, 7.608, 7.71], [3.713, 3.67, 4.525], [2.924, 6.049, 3.717], [3.309, 6.237, 11.186], [3.72, 7.803, 5.659], [6.539, 0.823, 5.681], [6.098, 9.158, 6.535], [2.601, 3.472, 0.175], [1.735, 8.713, 3.873], [0.923, 5.326, 8.299], [8.066, 1.911, 7.462], [10.941, 0.433, 3.332], [1.561, 3.947, 2.739], [1.073, 7.835, 6.544], [0.726, 2.059, 9.958], [1.048, 0.608, 7.822], [8.694, 1.508, 4.089], [5.862, 3.205, 6.014], [2.609, 10.402, 5.963], [1.223, 7.989, 10.943], [3.627, 8.818, 10.715], [10.009, 5.271, 4.157], [8.424, 8.651, 5.323], [7.651, 4.228, 3.027], [4.249, 9.913, 4.034], [5.958, 7.253, 9.767], [2.592, 5.376, 6.557], [0.554, 5.022, 11.33], [1.62, 1.395, 5.399], [5.079, 3.981, 10.259], [6.753, 11.278, 2.813], [7.864, 8.131, 11.311], [7.852, 6.667, 3.707], [2.411, 0.152, 3.413], [6.099, 5.374, 7.55], [9.739, 6.59, 0.848], [10.99, 2.834, 4.399], [8.423, 10.309, 7.316], [1.152, 1.722, 1.144], [5.845, 2.405, 3.494], [10.646, 4.142, 1.763], [6.922, 3.26, 0.551], [0.55, 6.42, 2.308], [2.781, 7.414, 8.792], [5.479, 1.779, 8.128], [6.389, 5.736, 0.453], [5.361, 5.652, 5.066], [3.601, 1.355, 10.138], [1.462, 10.268, 1.516], [3.083, 8.152, 1.905], [3.088, 3.451, 8.288], [10.318, 9.497, 0.475], [4.131, 1.194, 5.203], [4.328, 10.222, 1.575], [8.703, 8.855, 2.587], [10.073, 0.663, 8.933], [4.526, 4.31, 1.857], [7.612, 4.973, 9.642], [0.908, 10.811, 10.183]], "Si": [[1.871, 4.197, 7.596], [6.643, 4.434, 10.815], [8.4, 5.2, 4.038], [4.825, 2.576, 4.781], [4.165, 8.766, 0.852], [6.516, 7.313, 11.272], [7.696, 8.961, 6.8], [0.635, 1.592, 6.62], [7.912, 8.254, 3.823], [2.768, 0.339, 5.009], [6.556, 1.81, 6.955], [6.337, 4.895, 6.076], [10.246, 1.439, 4.384], [11.005, 5.712, 1.124], [2.646, 7.486, 10.384], [0.289, 0.642, 9.294]]}}, "run_times": ["melt and quench on the learned potential PET-MAD-S 1.6 (with VASP's single points, to correct its pressure), 6 runs (101 to 104 atoms): 5,932 to 6,750 s each on 4 vCPUs (AMD EPYC).", "r²SCAN+rVV10 relaxation in VASP, 6 runs (101 to 104 atoms): 193 to 477 s each on 16 vCPUs (AMD EPYC, Intel Xeon).", "r²SCAN response to a field in VASP, 4 runs (101 to 104 atoms): 708 to 1,180 s each on 16 vCPUs (AMD EPYC, Intel Xeon).", "r²SCAN+rVV10 force constants in VASP, 4 runs (101 to 104 atoms): 674 to 743 s each on 16 vCPUs (AMD EPYC).", "r²SCAN+rVV10 elastic constants in VASP, 6 runs (101 to 104 atoms): 745 to 1,113 s each on 16 vCPUs (AMD EPYC, Intel Xeon).", "HSE06 levels in VASP, 4 runs (101 to 104 atoms): 134 to 167 s each on 16 vCPUs (AMD EPYC, Intel Xeon).", "r²SCAN optical spectrum in VASP, 4 runs (101 to 104 atoms): 365 to 860 s each on 16 vCPUs (AMD EPYC, Intel Xeon).", "r²SCAN response to a field in VASP (again, by damped steps, as the Born charges had missed their sum rule) (101 atoms): 2,609 s on 16 vCPUs (AMD EPYC)."]}